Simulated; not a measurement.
{"formula": "C8H20N2O2Sn", "space_group": "Aea2", "property": "relaxed structure and formation energy", "method": {"name": "r²SCAN+rVV10", "program": "dft", "known_error": "On molecular and organic crystals with hydrogen in our tests, none with a Hubbard U, it put 14 formation energies 0.1 eV per atom below their measured enthalpies, and made volumes 5% too small, on average. Its competing phases and elements may have used any of our builds. Put on one zero, their energies agreed within 0.13 meV per atom in nine of ten, but about one magnetic run in fifty ended in another state."}, "notes": ["The values with spin–orbit coupling rest on a further run, with no atom moved. All the others leave it out.", "The hull is built from a list of measured and predicted phases of these elements, in the same method. Most of those were relaxed by a learned potential and then loosely by DFT, which in a few left the potential's cell as it was.", "The formation energy leaves out zero-point energy, which matters with so much hydrogen.", "The cohesive energy is relative to free atoms, and not to free molecules.", "An organic compound can lie far above the hull and still keep, since its bonds change only over high barriers.", "The groups are judged by their atoms' distances, and leave out bonds to metals.", "A label such as H1 counts that element's sites, in the structure's order.", "Our list of phases has no other structure of this formula, so none was compared.", "In a crystal of molecules, the gap in r²SCAN+rVV10 was typically 35 to 45% narrower than by G₀W₀ in our tests."], "structure": {"cell": {"a": 11.47, "b": 10.006, "c": 9.951}, "sites": [["N", "8b", 0.0893, 0.2112, 0], ["H", "8b", 0.0298, 0.1476, 0.4261], ["H", "8b", 0.0619, 0.212, 0.5881], ["H", "8b", 0.0527, 0.4073, 0.0672], ["H", "8b", 0.0751, 0.1665, 0.2025], ["H", "8b", 0.1327, 0.2807, 0.8073], ["H", "8b", 0.208, 0.2488, 0.1581], ["H", "8b", 0.2345, 0.0057, 0.2142], ["H", "8b", 0.2341, 0.3281, 0.936], ["H", "8b", 0.2305, 0.1618, 0.8749], ["H", "8b", 0.2209, 0.0429, 0.5494], ["Sn", "4a", 0, 0, 0.9262], ["C", "8b", 0.0079, 0.3216, 0.022], ["C", "8b", 0.1446, 0.1722, 0.1276], ["C", "8b", 0.1768, 0.2484, 0.899], ["C", "8b", 0.2013, 0.0352, 0.1145], ["O", "8b", 0.123, 0.4396, 0.5672]], "relaxed_in": "r²SCAN+rVV10", "before_relaxation": {"source": "a measured one from the Crystallography Open Database", "space_group": "Aea2", "cell": {"a": 11.771, "b": 10.114, "c": 10.061}, "sites": [["N", "8b", 0.0881, 0.2084, 0], ["H", "8b", 0.018, 0.155, 0.4247], ["H", "8b", 0.051, 0.216, 0.5807], ["H", "8b", 0.051, 0.388, 0.0507], ["H", "8b", 0.086, 0.16, 0.1897], ["H", "8b", 0.142, 0.269, 0.8137], ["H", "8b", 0.194, 0.235, 0.1517], ["H", "8b", 0.213, 0.012, 0.2137], ["H", "8b", 0.224, 0.311, 0.9237], ["H", "8b", 0.2253, 0.17, 0.8837], ["H", "8b", 0.232, 0.033, 0.5657], ["Sn", "4a", 0, 0, 0.9281], ["C", "8b", 0.0099, 0.3195, 0.0184], ["C", "8b", 0.1383, 0.1701, 0.1282], ["C", "8b", 0.1761, 0.2424, 0.9024], ["C", "8b", 0.1938, 0.034, 0.1173], ["O", "8b", 0.1196, 0.4396, 0.5642]]}}, "values": {"formation_energy_eV_per_atom": -0.25, "energy_above_hull_meV_per_atom": 153, "cohesive_energy_eV_per_atom": 4.1, "band_gap_eV": 3.86, "gap_is_direct": false, "least_direct_gap_eV": 4.11, "density_g_per_cm3": 1.72, "volume_Å3_per_atom": 8.65, "magnetic_order": "none", "formation_energy_with_spin_orbit_eV_per_atom": -0.249, "band_gap_with_spin_orbit_eV": 3.85, "least_direct_gap_with_spin_orbit_eV": 4.09, "covalent_groups_of_non_metals_per_formula_unit": {"C4H10NO": 2}, "dimensions_of_bonding": 0, "is_polar": true, "nearest_neighbours_Å": {"H–C": 1.09, "C–O": 1.39, "N–C": 1.46, "Sn–O": 2.08}, "neighbours": {"N": "3 C (1 at 1.46 and 2 at 1.47 Å) and 1 Sn at 2.46 Å", "H1, H2, H3, H4, H5, H6, H7, H8, H9 and H10": "1 C at 1.09 to 1.11 Å", "Sn": "2 O at 2.08 Å (95° apart) and 2 N at 2.46 Å [SnO₂N₂, all to one side, with angles of 76, 80, 95 and 145°]", "C1 and C3": "3 H at 1.09 to 1.10 Å and 1 N at 1.46 to 1.47 Å", "C2": "2 H at 1.09 and 1.10 Å (109° apart), 1 N at 1.47 Å and 1 C at 1.52 Å (N–C–C 110°)", "C4": "2 H at 1.10 and 1.11 Å (106° apart), 1 O at 1.39 Å and 1 C at 1.52 Å (O–C–C 112°)", "O": "1 C at 1.39 Å and 1 Sn at 2.08 Å (C–O–Sn 118°)"}, "lowest_mixture_of_other_formulas": [{"formula": "CH4", "space_group": "I-43m", "share_of_atoms": 0.53, "formation_energy_eV_per_atom": -0.258, "structure_is_from": "the Materials Project"}, {"formula": "NH3", "space_group": "P2_13", "share_of_atoms": 0.242, "formation_energy_eV_per_atom": -0.365, "structure_is_from": "the Materials Project"}, {"formula": "C", "share_of_atoms": 0.136}, {"formula": "SnO2", "space_group": "P4_2/mnm", "share_of_atoms": 0.091, "formation_energy_eV_per_atom": -1.953, "structure_is_from": "the Materials Project"}], "energy_above_that_mixture_meV_per_atom": 153}, "measured": ["Measured at 110 K: a = 11.771 Å, b = 10.114 Å and c = 10.061 Å (Zemlyansky et al., Organometallics, 2003; COD 4061840). The relaxed volume is 4.7% smaller. In the measured cell, the relaxed fractional coordinates put every atom but H within 0.10 Å of its measured place, and every H within 0.27 Å. A measured place of H is often rough, above all where it was found with X-rays, which hardly see H and put it too near the atom that it is bonded to."], "notes_on_the_results": {"notes": ["DFT reaches this structure both by itself and after a learned potential has taken the relaxation's first steps. No distortion of lower symmetry was looked for, except any that an order of spins or orbitals brings, so the crystal may be unstable against one.", "The strongest bonds, judged by their lengths, form separate SnC₈O₂N₂H₂₀ groups, and the shortest contact between those is H–H at 2.21 Å. Between atoms other than H it is C–O at 3.43 Å.", "The formation energy is relative to N₂ molecules, H₂ molecules, grey Sn, graphite and O₂ molecules.", "No moments survive from a start with parallel spins.", "The band gap is indirect, from Γ to the zone-boundary point k = (0, 1, 0). The least direct gap lies at the zone-boundary point k = (0, 1, 0). Here k is in the reciprocal axes of the conventional cell."]}, "run_times": {"relaxation_and_ground_state": ["The learned potential PET-MAD, first guess at the structure, which DFT may not use (66 atoms): 35 s on 4 vCPUs (AMD EPYC).", "r²SCAN+rVV10 single point, 3 runs (66 atoms, 16 k-points): from 8 s to 14 s (spin-polarised) on 16 vCPUs, summing to 36 s.", "r²SCAN+rVV10 relaxation, 4 runs (66 atoms): from 13 s (16 k-points, 4 steps) to 21 s (72 k-points, 2 steps) on 16 vCPUs (AMD EPYC), summing to 75 s.", "r²SCAN+rVV10 single point with band energies, 2 runs (66 atoms, 16 k-points): 11 s (bands at 8 k-points) and 19 s (bands at 42 k-points) on 16 vCPUs (AMD EPYC).", "r²SCAN+rVV10+SOC single point with band energies (66 atoms, 16 k-points, bands at 12 k-points): 33 s on 16 vCPUs (Intel Xeon).", "Together these used 49 vCPU-minutes."]}}